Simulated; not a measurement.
{"formula": "Rb3PaS4", "space_group": "Cmmm", "property": "Bader charges", "method": {"name": "r²SCAN+rVV10, with Bader's analysis of the density", "program": "our DFT code", "known_error": "In our tests on over 100 crystals, our DFT code's and VASP's mean charges of an element differed by 0.01 e in the median, and by about 0.3 e at most, in perchlorates, where our DFT code's match a calculation with all the electrons."}, "notes": ["Sites are numbered by element in the order of the structure's list, and are given only where an element's atoms differ by 0.05 e or more.", "A Bader charge is not an oxidation state: in a salt it's usually smaller, and in an alloy it also counts how the atoms share the space.", "Our own script averages the atoms' charges, and gives any maximum of the density on a bond between two like atoms of a non-metal or metalloid to those atoms.", "The values leave out spin–orbit coupling.", "The remaining notes are on the crystal's structure and ground state.", "Few compounds of Pa have been made, so a missing competing phase is likelier than usual.", "The gap in r²SCAN+rVV10 is typically 20 to 30% too narrow, by our tests.", "With spin–orbit coupling a gap in r²SCAN+rVV10 is usually too narrow, so it needn't be nearer the real one than the gap without."], "caution": "The crystal's structure or ground state is in some doubt; see the notes after the results.", "values": {"mean_charges_e": {"Rb": 0.8, "Pa": 2.35, "S": -1.19}, "charges_of_unlike_sites_e": {"Rb1": 0.84, "Rb2": 0.78, "S1": -1.22, "S2": -1.15}, "mean_basin_volumes_Å3": {"Rb": 28.9, "Pa": 19.6, "S": 35.4}}, "structure": {"cell": {"a": 9.187, "b": 12.839, "c": 4.231}, "sites": [["Rb", "2a", 0, 0, 0], ["Rb", "4f", 0.25, 0.25, 0.5], ["Pa", "2b", 0.5, 0, 0], ["S", "4h", 0.3048, 0, 0.5], ["S", "4i", 0, 0.302, 0]], "relaxed_in": "r²SCAN+rVV10", "starting_structure": "a calculated one from the Open Quantum Materials Database"}, "ground_state": {"method": "r²SCAN+rVV10", "program": "our DFT code", "energy_above_hull_meV_per_atom": 43, "magnetic_order": "none"}, "notes_on_the_results": {"notes": ["The remaining notes are on the crystal's structure and ground state.", "The crystal lies 43 meV per atom above another structure of this formula, one built by analogy with a form of Rb₃US₄, in space group P2/c."]}, "run_times": {"this_property": ["Our DFT code, r²SCAN+rVV10 single point with Bader charges (8 atoms, 144 k-points): 47 s on 4 vCPUs (Intel Xeon)."]}}